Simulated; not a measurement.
{"formula": "C10H10BrO5P", "space_group": "P-1", "property": "effective masses", "method": {"name": "r²SCAN+rVV10 without spin–orbit coupling or phonons, as the bare bands' conductivity masses, averaged over each edge's carriers at 300 K", "program": "The DFT code and BoltzTraP2 26.3.1"}, "notes": ["A carrier's mass is the harmonic mean over directions.", "The distance to the next band is the least at one k-point, among the states within 0.1 eV of the edge.", "Values are capped at 50 mₑ. A heavier mass is only rough, and the interpolation's noise can make it far too light.", "Coordinates of k are in the reciprocal axes of the conventional cell.", "The remaining notes are on the crystal's structure and ground state.", "In a crystal of molecules, the gap in r²SCAN+rVV10 was typically 35 to 45% narrower than by G₀W₀ in our tests."], "values": {"electron_mass_mₑ": 8.3, "electron_masses_by_direction_mₑ": {"at 7° from the normal to the bc plane": 3.5, "at 9° from the normal to the ab plane": 19, "at 6° from b": "over 50"}, "electron_density_of_states_mass_mₑ": 7.9, "effective_density_of_conduction_states_at_300_K_per_cm3": 5.5e+20, "conduction_bottom_at": "zone-boundary point k = (0, 0.5, 0)", "distance_to_the_next_conduction_band_eV": 0.18, "hole_mass_mₑ": 4.2, "hole_masses_by_direction_mₑ": {"at 5° from [1−10]": 1.9, "at 14° from [110]": 8.3, "at 10° from the normal to the ab plane": 14}, "hole_density_of_states_mass_mₑ": 4.5, "effective_density_of_valence_states_at_300_K_per_cm3": 2.4e+20, "valence_top_at": "zone-boundary point k = (0, 0, 0.5)", "distance_to_the_next_valence_band_eV": 0.23}, "structure": {"cell": {"a": 7.07, "b": 7.77, "c": 10.569, "alpha": 68.85, "beta": 83.3, "gamma": 84.66}, "sites": [["C", "2i", 0.0175, 0.109, 0.1736], ["C", "2i", 0.076, 0.7078, 0.4533], ["C", "2i", 0.0886, 0.752, 0.5699], ["C", "2i", 0.0839, 0.2639, 0.3388], ["C", "2i", 0.1345, 0.2107, 0.2302], ["C", "2i", 0.2323, 0.7063, 0.3617], ["C", "2i", 0.2674, 0.7981, 0.59], ["C", "2i", 0.3288, 0.2494, 0.1617], ["C", "2i", 0.4072, 0.7491, 0.3868], ["C", "2i", 0.4255, 0.7959, 0.4998], ["H", "2i", 0.0607, 0.3269, 0.5653], ["H", "2i", 0.0831, 0.9777, 0.7484], ["H", "2i", 0.111, 0.4326, 0.9087], ["H", "2i", 0.1108, 0.0199, 0.1305], ["H", "2i", 0.1936, 0.3318, 0.364], ["H", "2i", 0.2186, 0.6729, 0.2722], ["H", "2i", 0.2874, 0.8297, 0.6787], ["H", "2i", 0.3892, 0.8436, 0.9709], ["H", "2i", 0.4372, 0.1715, 0.4818], ["H", "2i", 0.451, 0.6125, 0.8557], ["P", "2i", 0.1167, 0.7381, 0.9627], ["O", "2i", 0.0252, 0.3359, 0.9077], ["O", "2i", 0.226, 0.5875, 0.9211], ["O", "2i", 0.2485, 0.8557, 1.0023], ["O", "2i", 0.3998, 0.1729, 0.082], ["O", "2i", 0.4183, 0.3687, 0.1929], ["Br", "2i", 0.3759, 0.2576, 0.7343]], "relaxed_in": "r²SCAN+rVV10", "starting_structure": "a measured one from the Crystallography Open Database"}, "ground_state": {"method": "r²SCAN+rVV10", "program": "dft", "energy_above_hull_meV_per_atom": 172, "magnetic_order": "none"}, "notes_on_the_results": {"notes": ["Electrons, whose edge lies at the zone-boundary point k = (0, 0.5, 0): 3.46 mₑ at 7° from the normal to the bc plane, 18.7 at 9° from the normal to the ab plane and 53 at 6° from b, with a harmonic mean of 8.31. Their density-of-states mass, with all bands and valleys, is 7.87 mₑ. At the edge's own wavevector, the next band lies 0.32 eV higher. Among the states within 0.1 eV of the edge, that vertical distance falls to about 0.18 eV."], "on_the_method": {"known_error": "We have no test on crystals of molecules or on bands as narrow as its electrons' and holes', whose masses depend strongly on the functional, and whose real carriers often hop as small polarons."}}, "run_times": {"this_property": ["r²SCAN+rVV10 single point with band energies, 5 runs (54 atoms, 24 k-points): from 12 s (bands at 61 k-points) to 78 s (bands at 320 k-points) on 16 vCPUs, summing to 3.4 min.", "BoltzTraP2, band interpolation and Boltzmann transport (54 atoms, 4 bands, 396 irreducible k-points): 4 s on 4 vCPUs (AMD EPYC).", "Together these used 54 vCPU-minutes."]}}